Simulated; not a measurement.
{"formula": "Cu2MnO4", "space_group": "I4_1/amd", "property": "effective masses", "method": {"name": "r²SCAN+U without spin–orbit coupling or phonons, as the bare bands' conductivity masses, averaged over each edge's carriers at 300 K", "program": "The DFT code and BoltzTraP2 26.3.1"}, "notes": ["A carrier's mass is the harmonic mean over directions.", "The distance to the next band is the least at one k-point, among the states within 0.1 eV of the edge.", "The moments are held in their order, which a real crystal may have lost at 300 K. Another order, even of nearly the same energy, can halve or double a heavy mass.", "These masses can depend strongly on the U, and with the same U two codes differed by a quarter in one of our tests. Real carriers in such a crystal may hop as small polarons, which are left out.", "Coordinates of k are in the reciprocal axes of the conventional cell.", "The remaining notes are on the crystal's structure and ground state.", "r²SCAN binds monovalent Cu in oxides too weakly against divalent Cu and the metal, by about 0.1 eV for each Cu atom in our test against measurement. So it makes Cu₂O unstable against CuO and Cu, though the real one is stable.", "In our tests on oxides of divalent Mn or Ni, the gap in r²SCAN with a U was mostly too narrow, by up to 1.8 eV.", "r²SCAN+U can choose the wrong magnetic order, or give one to a crystal that really has none."], "caution": "Some of these results are doubtful; see the notes after them.", "structure": {"origin_choice": 2, "cell": {"a": 5.472, "c": 10.661}, "sites": [["Cu", "8c", 0, 0, 0], ["Mn", "4b", 0, 0.25, 0.375], ["O", "16h", 0, 0.0251, 0.7459]], "relaxed_in": "r²SCAN+U (U = 1.7 eV on Mn)", "starting_structure": "a calculated one from the Alexandria database"}, "values": {"electron_mass_mₑ": 1.5, "electron_masses_by_direction_mₑ": {"in the ab plane": 1.0, "along c": 21}, "electron_density_of_states_mass_mₑ": 4.2, "effective_density_of_conduction_states_at_300_K_per_cm3": 2.1e+20, "conduction_bottom_at": "zone-boundary point k = (0.5, 0.5, 0.5)", "distance_to_the_next_conduction_band_of_its_spin_eV": 0.0, "hole_mass_mₑ": 6.9, "hole_masses_by_direction_mₑ": {"in the ab plane": 14, "along c": 3.4}, "hole_density_of_states_mass_mₑ": 12, "effective_density_of_valence_states_at_300_K_per_cm3": 1e+21, "valence_top_at": "Γ", "distance_to_the_next_valence_band_of_its_spin_eV": 0.11}, "ground_state": {"method": "r²SCAN+U", "program": "dft", "energy_above_hull_meV_per_atom": 165, "magnetic_order": "antiferromagnetic"}, "notes_on_the_results": {"notes": ["HSE06 puts the valence top at zone-boundary point k = (0.5, 0, 0.5), so the holes' masses may differ from these.", "The gap of these bands, 0.34 eV, is well under HSE06's, 1.39, but HSE06 can overstate the gaps of such compounds, so either may be the nearer.", "The real crystal may be a metal, without these band edges."], "on_the_method": {"known_error": "We have no test on magnets or on bands as narrow as its holes', whose masses depend strongly on the functional and the U, and whose real carriers often hop as small polarons."}}, "run_times": {"this_property": ["r²SCAN+U single point with band energies, 5 runs (14 atoms, 245 k-points, spin-polarised): from 17 s (bands at 46 k-points) to 59 s (bands at 320 k-points) on 16 vCPUs (AMD EPYC), summing to 3.1 min.", "BoltzTraP2, band interpolation and Boltzmann transport (14 atoms, 16 bands, 382 irreducible k-points): 9 s on 4 vCPUs (AMD EPYC).", "Together these used 50 vCPU-minutes."]}}